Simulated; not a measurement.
{"formula": "CaPd4Zn2Al", "space_group": "R-3m", "property": "Bader charges", "method": {"name": "r²SCAN, with Bader's analysis of the density", "program": "our DFT code", "known_error": "In our tests on over 100 crystals, our DFT code's and VASP's mean charges of an element differed by 0.01 e in the median, and by about 0.3 e at most, in perchlorates, where our DFT code's match a calculation with all the electrons."}, "notes": ["Sites are numbered by element in the order of the structure's list, and are given only where an element's atoms differ by 0.05 e or more.", "A Bader charge is not an oxidation state: in a salt it's usually smaller, and in an alloy it also counts how the atoms share the space.", "Our own script averages the atoms' charges, and gives any maximum of the density on a bond between two like atoms of a non-metal or metalloid to those atoms.", "Electrons between the atoms, as in an electride, count as an atom's unless the density has a maximum there."], "values": {"mean_charges_e": {"Ca": 1.4, "Pd": -0.97, "Zn": 0.29, "Al": 1.9}, "charges_of_unlike_sites_e": {"Pd1": -0.88, "Pd2": -1.06}, "mean_basin_volumes_Å3": {"Ca": 13.4, "Pd": 21.2, "Zn": 13.8, "Al": 6.2}}, "structure": {"cell": {"a": 4.318, "c": 24.513}, "sites": [["Ca", "3a", 0, 0, 0], ["Pd", "6c", 0, 0, 0.1317], ["Pd", "6c", 0, 0, 0.4012], ["Zn", "6c", 0, 0, 0.2421], ["Al", "3b", 0, 0, 0.5]], "relaxed_in": "r²SCAN", "starting_structure": "a calculated one from the Alexandria database"}, "ground_state": {"method": "r²SCAN", "program": "our DFT code", "energy_above_hull_meV_per_atom": 62, "magnetic_order": "none"}, "run_times": {"this_property": ["Our DFT code, r²SCAN single point with Bader charges (8 atoms, 722 k-points): 23 s on 4 vCPUs (AMD EPYC)."]}}